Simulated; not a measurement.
{"formula": "CsRbMnBr4", "space_group": "P2_1/m", "property": "effective masses", "method": {"name": "r²SCAN+U+rVV10 without spin–orbit coupling or phonons, as the bare bands' conductivity masses, averaged over each edge's carriers at 300 K", "program": "The DFT code and BoltzTraP2 26.3.1", "known_error": "We have no test on magnets, whose masses depend strongly on the functional and the U."}, "notes": ["A carrier's mass is the harmonic mean over directions.", "The distance to the next band is the least at one k-point, among the states within 0.1 eV of the edge.", "The moments are held in their order, which a real crystal may have lost at 300 K. Another order, even of nearly the same energy, can halve or double a heavy mass.", "Values are capped at 50 mₑ. A heavier mass is only rough, and the interpolation's noise can make it far too light.", "These masses can depend strongly on the U, and with the same U two codes differed by a quarter in one of our tests. Real carriers in such a crystal may hop as small polarons, which are left out.", "The remaining notes are on the crystal's structure and ground state.", "In our tests on five chlorides and bromides, the gap in r²SCAN with a U was up to 1.5 eV too narrow.", "r²SCAN+U+rVV10 can choose the wrong magnetic order, or give one to a crystal that really has none."], "values": {"electron_mass_mₑ": 0.45, "electron_masses_by_direction_mₑ": {"along b": 0.41, "at 15° from [101]": 0.45, "at 9° from [10−1]": 0.52}, "electron_density_of_states_mass_mₑ": 0.43, "effective_density_of_conduction_states_at_300_K_per_cm3": 7.1e+18, "conduction_bottom_at": "Γ", "distance_to_the_next_conduction_band_of_its_spin_eV": 0.21, "hole_mass_mₑ": 1.4, "hole_masses_by_direction_mₑ": {"along b": 0.47, "along a": 14, "normal to the ab plane": "over 50"}, "hole_density_of_states_mass_mₑ": 4.2, "effective_density_of_valence_states_at_300_K_per_cm3": 2.1e+20, "valence_top_at": "Γ", "distance_to_the_next_valence_band_of_its_spin_eV": 0.24}, "structure": {"cell": {"a": 6.977, "b": 7.578, "c": 10.365, "beta": 111.75}, "sites": [["Cs", "2e", 0.1733, 0.25, 0.4056], ["Rb", "2e", 0.3083, 0.25, 0.9701], ["Mn", "2e", 0.6815, 0.25, 0.7824], ["Br", "2e", 0.8621, 0.25, 0.0428], ["Br", "2e", 0.9137, 0.25, 0.6505], ["Br", "4f", 0.5509, 0.4883, 0.2757]], "relaxed_in": "r²SCAN+U+rVV10 (U = 1.7 eV on Mn)", "starting_structure": "a calculated one from the Alexandria database"}, "ground_state": {"method": "r²SCAN+U+rVV10", "program": "dft", "energy_above_hull_meV_per_atom": 28, "magnetic_order": "antiferromagnetic"}, "notes_on_the_results": {"notes": ["Holes, whose edge lies at Γ: 0.47 mₑ along b, 14.4 along a and 5500 normal to the ab plane, with a harmonic mean of 1.37. Their density-of-states mass, with all bands and valleys, is 4.16 mₑ. At the edge's own wavevector, the next band of its spin lies 0.35 eV lower. Among the states within 0.1 eV of the edge, that vertical distance falls to about 0.24 eV."]}, "run_times": {"this_property": ["r²SCAN+U+rVV10 single point with band energies, 5 runs (14 atoms, 72 k-points, spin-polarised): from 42 s (bands at 39 k-points) to 95 s (bands at 320 k-points) on 16 vCPUs, summing to 5.4 min.", "BoltzTraP2, band interpolation and Boltzmann transport (14 atoms, 14 bands, 445 irreducible k-points): 8 s on 4 vCPUs (AMD EPYC).", "Together these used 87 vCPU-minutes."]}}